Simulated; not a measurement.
{"conductor": "Au (fcc)", "space_group": "Fm-3m (225)", "shape": "a free-standing (110) film", "atoms_in_the_bare_cut's_repeat": "Au8", "nominal_thickness_nm_at_r²SCAN's_lattice": 1.17, "series": ["The (110) films of Au (fcc)", "Conductors' bare films of about 1.15 nm in thickness"], "about": "The ballistic conductance counts the channels that are open along the current, with the atoms at rest. It's the most that this perfect periodic structure could pass, with ideal contacts, and isn't a resistivity: a real line conducts far less once it's longer than a mean free path, and roughness can scatter its surface's states most.", "method": "Plane-wave PAW DFT in VASP, in r²SCAN, PBEsol, RPBE and PBEsol+SOC, at 450 eV, with the datasets Au, about 15 Å of vacuum and no dipole correction. The structure is r²SCAN's, and in PBEsol and RPBE it's scaled evenly to that method's own bulk volume, without being relaxed again. PBEsol+SOC adds spin–orbit coupling to PBEsol's converged potential, without further self-consistency. The self-consistent run, which gives the work function, has a Gaussian smearing of 0.06 eV, and k-points that span 96 Å or more. In its fixed potential we took the bands and their slopes at 1288 k-points in r²SCAN, on a mesh that is 3 times as fine near the Fermi level. Our own script then continued each level linearly across its cell of that mesh, found the chemical potential at 300 K, and averaged the number of open channels over the electrons' energies. The bulk's values are calculated likewise, along the same direction. The nominal thickness is that of a layer that holds the conductor's atoms at the bulk's mean volume for an atom. The excess energy is at 0 K, over as much of the bulk crystal as its atoms make. 1 fΩ m² is 10⁻¹⁵ Ω m², and one quantum is 77.5 µS.", "structure_found_by": "It's a flat cut through the crystal. It keeps r²SCAN's bulk lattice along its plane, in the shortest repeat. PBEsol relaxed all its atoms, both as cut and from a shaken start with no symmetry. The shaken one ended no lower, to within 5 meV, so r²SCAN then relaxed the other. Longer repeats and other packings weren't searched, so it needn't be the lowest form, and a real film might reconstruct or break up. r²SCAN's relaxation has 0.1 eV of smearing, and k-points that span 40 Å or more. With those it also tried a start with parallel moments and one with mixed signs. No moment of 0.1 μB stayed that lowers the cell by 3 meV, so the final runs start with no spin.", "tests": "Our sums gave free electrons' exact conductance within 1% in one, two and three dimensions, but they can miscount at a node or a small gap, usually upwards, unless the mesh there is very fine. Several metals' bulk conductances are within about 1% of those that a second code, our DFT code, gave by another method, and CoSi's and CuAl2's within 3%. A finer mesh moved most tested bulks' by at most about 1%. In seven films, of Cu, Ru, Mo, NiAl, MoP, CoSi and NbAs, a cutoff of 600 eV, 5 Å more vacuum, denser k-points or a finer mesh for the bands moved r²SCAN's conductance by at most 1.1%, its excess energy by 0.4% and its work function by 0.03 eV (0.7%). ", "lab_check": "The conductance hasn't been checked against measurements. The work functions missed our check, on 24 clean faces of ten elements, in films of 1.5 nm or more, against Derry, Kern and Worth's recommended values (as arXiv:1902.07811 quotes them). On average r²SCAN's were 0.28 eV (5.9%) off, PBEsol's 0.20 eV (4.2%) and RPBE's 0.41 eV (8.7%), mostly too low, where our mark was 5%. Their changes between faces were 38 to 43% off, against a mark of 35%, though about 89% had the right sign.", "results": {"r²SCAN": {"ballistic_conductance_along": {"[1-10]": {"in_quanta_of_2e2_over_h_per_nm_of_width": 14.3, "per_area_of_the_cross_section_per_fOhm_m2": 0.952, "the_bulk's_per_fOhm_m2": 0.902, "over_the_bulk's": 1.05, "quanta_with_the_chemical_potential_shifted_by_eV": {"-0.2": 14.0, "-0.1": 14.3, "+0.1": 14.3, "+0.2": 14.2}, "conductivity_over_the_bulk's_if_all_states_had_one_lifetime": 1.01}, "[001]": {"in_quanta_of_2e2_over_h_per_nm_of_width": 11.0, "per_area_of_the_cross_section_per_fOhm_m2": 0.73, "the_bulk's_per_fOhm_m2": 0.867, "over_the_bulk's": 0.841, "quanta_with_the_chemical_potential_shifted_by_eV": {"-0.2": 11.2, "-0.1": 11.2, "+0.1": 11.0, "+0.2": 11.1}, "conductivity_over_the_bulk's_if_all_states_had_one_lifetime": 0.701}}, "density_of_states_at_the_chemical_potential_per_eV_and_atom_of_the_conductor": 0.288, "the_bulk's_density_of_states": 0.27, "work_function_eV": 5.01, "excess_energy_eV_per_atom": 0.203, "excess_energy_per_nominal_surface_J_m2": 1.08}, "PBEsol": {"lengths_scaled_by": 0.9891, "ballistic_conductance_along": {"[1-10]": {"in_quanta_of_2e2_over_h_per_nm_of_width": 14.5, "per_area_of_the_cross_section_per_fOhm_m2": 0.971, "the_bulk's_per_fOhm_m2": 0.918, "over_the_bulk's": 1.06, "quanta_with_the_chemical_potential_shifted_by_eV": {"-0.2": 14.3, "-0.1": 14.6, "+0.1": 14.3, "+0.2": 14.5}, "conductivity_over_the_bulk's_if_all_states_had_one_lifetime": 1.0}, "[001]": {"in_quanta_of_2e2_over_h_per_nm_of_width": 11.0, "per_area_of_the_cross_section_per_fOhm_m2": 0.736, "the_bulk's_per_fOhm_m2": 0.883, "over_the_bulk's": 0.833, "quanta_with_the_chemical_potential_shifted_by_eV": {"-0.2": 11.3, "-0.1": 11.2, "+0.1": 11.0, "+0.2": 11.4}, "conductivity_over_the_bulk's_if_all_states_had_one_lifetime": 0.695}}, "density_of_states_at_the_chemical_potential_per_eV_and_atom_of_the_conductor": 0.307, "the_bulk's_density_of_states": 0.284, "work_function_eV": 5.1, "excess_energy_eV_per_atom": 0.227, "excess_energy_per_nominal_surface_J_m2": 1.23}, "RPBE": {"lengths_scaled_by": 1.0173, "ballistic_conductance_along": {"[1-10]": {"in_quanta_of_2e2_over_h_per_nm_of_width": 14.1, "per_area_of_the_cross_section_per_fOhm_m2": 0.918, "the_bulk's_per_fOhm_m2": 0.873, "over_the_bulk's": 1.05, "quanta_with_the_chemical_potential_shifted_by_eV": {"-0.2": 13.6, "-0.1": 14.0, "+0.1": 14.0, "+0.2": 14.1}, "conductivity_over_the_bulk's_if_all_states_had_one_lifetime": 1.01}, "[001]": {"in_quanta_of_2e2_over_h_per_nm_of_width": 10.8, "per_area_of_the_cross_section_per_fOhm_m2": 0.704, "the_bulk's_per_fOhm_m2": 0.839, "over_the_bulk's": 0.84, "quanta_with_the_chemical_potential_shifted_by_eV": {"-0.2": 10.9, "-0.1": 11.0, "+0.1": 10.8, "+0.2": 10.9}, "conductivity_over_the_bulk's_if_all_states_had_one_lifetime": 0.7}}, "density_of_states_at_the_chemical_potential_per_eV_and_atom_of_the_conductor": 0.316, "the_bulk's_density_of_states": 0.295, "work_function_eV": 4.84, "excess_energy_eV_per_atom": 0.131, "excess_energy_per_nominal_surface_J_m2": 0.68}, "PBEsol+SOC": {"lengths_scaled_by": 0.9891, "ballistic_conductance_along": {"[1-10]": {"in_quanta_of_2e2_over_h_per_nm_of_width": 14.5, "per_area_of_the_cross_section_per_fOhm_m2": 0.971, "the_bulk's_per_fOhm_m2": 0.917, "over_the_bulk's": 1.06, "quanta_with_the_chemical_potential_shifted_by_eV": {"-0.2": 14.3, "-0.1": 14.4, "+0.1": 14.6, "+0.2": 14.4}, "conductivity_over_the_bulk's_if_all_states_had_one_lifetime": 0.994}, "[001]": {"in_quanta_of_2e2_over_h_per_nm_of_width": 10.3, "per_area_of_the_cross_section_per_fOhm_m2": 0.692, "the_bulk's_per_fOhm_m2": 0.883, "over_the_bulk's": 0.783, "quanta_with_the_chemical_potential_shifted_by_eV": {"-0.2": 10.4, "-0.1": 10.4, "+0.1": 10.4, "+0.2": 10.5}, "conductivity_over_the_bulk's_if_all_states_had_one_lifetime": 0.61}}, "density_of_states_at_the_chemical_potential_per_eV_and_atom_of_the_conductor": 0.325, "the_bulk's_density_of_states": 0.3}}, "agreement_on_the_conductance_per_area": {"[1-10]": {"range_across_methods_as_percent_of_their_mean": 6, "it_is": "above the bulk's in every method"}, "[001]": {"range_across_methods_as_percent_of_their_mean": 6, "it_is": "below the bulk's in every method"}}, "inside_the_film": {"about": "In r²SCAN. The shares of the conductance along [1-10] weigh each state by its projections on the atoms' spheres, which favour d orbitals.", "layers": 8, "spacings_of_the_top_layers_in_the_bulk_and_here_A": [[1.459, 1.252], [1.459, 1.595], [1.459, 1.399]], "percent_of_the_conductance_by_layer_from_the_top": [["Au", 12.3], ["Au", 12.8], ["Au", 12.3], ["Au", 12.6], ["Au", 12.6], ["Au", 12.3], ["Au", 12.8], ["Au", 12.3]]}, "structure_in_r²SCAN": {"repeat_A": [[2.9184, 0.0, 0.0], [0.0, 4.1272, 0.0]], "currents'_directions": {"[1-10]": [1.0, 0.0, 0.0], "[001]": [0.0, 1.0, 0.0]}, "atoms_A": [["Au", 1.459, 2.064, 7.598], ["Au", 0.0, 0.0, 8.85], ["Au", 1.459, 2.064, 10.445], ["Au", 0.0, 0.0, 11.844], ["Au", 1.459, 2.064, 13.356], ["Au", 0.0, 0.0, 14.755], ["Au", 1.459, 2.064, 16.35], ["Au", 0.0, 0.0, 17.602]]}, "run_times": ["r²SCAN relaxation of a bulk crystal, in VASP, 2 runs (1 atoms): 11 to 29 s each on 16 vCPUs (AMD EPYC, Intel Xeon).", "r²SCAN bands of a bulk crystal, in VASP (1 atoms): 140 s on 16 vCPUs (AMD EPYC).", "PBEsol relaxation of a bulk crystal, in VASP, 2 runs (1 atoms): 5 to 12 s each on 16 vCPUs (AMD EPYC).", "PBEsol bands of a bulk crystal, in VASP (1 atoms): 50 s on 16 vCPUs (AMD EPYC).", "RPBE relaxation of a bulk crystal, in VASP, 2 runs (1 atoms): 8 to 11 s each on 16 vCPUs (AMD EPYC).", "RPBE bands of a bulk crystal, in VASP (1 atoms): 76 s on 16 vCPUs (Intel Xeon).", "PBEsol bands with spin–orbit coupling of a bulk crystal, in VASP (1 atoms): 169 s on 16 vCPUs (Intel Xeon).", "PBEsol relaxation of a film, in VASP, 2 runs (8 atoms): 156 to 282 s each on 16 vCPUs (AMD EPYC).", "r²SCAN relaxation of a film, in VASP (8 atoms): 377 s on 16 vCPUs (AMD EPYC).", "r²SCAN single point of a film, in VASP, 2 runs (8 atoms): 532 to 672 s each on 16 vCPUs (AMD EPYC).", "r²SCAN bands of a film, in VASP (8 atoms): 5,000 s on 16 vCPUs (AMD EPYC).", "r²SCAN single point of a bulk crystal, in VASP (1 atoms): 349 s on 16 vCPUs (AMD EPYC).", "PBEsol bands of a film, in VASP (8 atoms): 2,076 s on 16 vCPUs (AMD EPYC).", "PBEsol single point of a bulk crystal, in VASP (1 atoms): 70 s on 16 vCPUs (AMD EPYC).", "RPBE bands of a film, in VASP (8 atoms): 2,369 s on 16 vCPUs (Intel Xeon).", "RPBE single point of a bulk crystal, in VASP (1 atoms): 87 s on 16 vCPUs (AMD EPYC).", "PBEsol bands with spin–orbit coupling of a film, in VASP (8 atoms): 10,965 s on 16 vCPUs (AMD EPYC)."]}